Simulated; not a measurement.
{"formula": "Co(SO4)2", "space_group": "C2/m", "property": "band gap and magnetic moments under pressure", "method": {"name": "r²SCAN+U+rVV10 (U = 2.3 eV on Co), from cells of slightly less and more volume with the shape and atoms relaxed, at 0 K", "program": "dft", "known_error": "In our tests of r²SCAN on nine mostly stiff crystals without moments, the gap's dE/d ln V was on average 1.0 eV from the measured one and its dE/dP 7 meV per GPa, though a soft crystal's error per GPa can be many times that, and those tests say nothing of a magnet's slopes."}, "notes": ["Its molecules, chains or layers are only weakly bound to one another, so the modulus, and any slope per GPa, is rough.", "The remaining notes are on the crystal's structure and ground state.", "In our tests on oxides, the gap in r²SCAN with a U missed measured ones by 0.5 eV on average, and was about as often too wide as too narrow.", "r²SCAN+U+rVV10 can choose the wrong magnetic order, or give one to a crystal that really has none."], "caution": "Some of these results are doubtful; see the notes after them.", "values": {"gap_slope_with_pressure_meV_per_GPa": 53.9, "gap_slope_with_log_volume_eV": -0.88, "least_direct_gap_slope_with_log_volume_eV": -1.09, "log_moment_slope_with_log_volume": 0.68, "hydrostatic_bulk_modulus_GPa": 16.4}, "structure": {"cell": {"a": 9.057, "b": 6.749, "c": 4.431, "beta": 99.01}, "sites": [["Co", "2a", 0, 0, 0], ["S", "4i", 0.195, 0, 0.6532], ["O", "4i", 0.1683, 0, 0.3095], ["O", "4i", 0.3521, 0, 0.7473], ["O", "8j", 0.1101, 0.1693, 0.7747]], "relaxed_in": "r²SCAN+U+rVV10 (U = 2.3 eV on Co)", "starting_structure": "a calculated one from the Alexandria database"}, "ground_state": {"method": "r²SCAN+U+rVV10", "program": "dft", "energy_above_hull_meV_per_atom": 150, "band_gap_eV": 1.28, "magnetic_order": "antiferromagnetic"}, "notes_on_the_results": {"notes": ["With 2% less and more volume (steps of 0.02 in ln V), and the shape and atoms relaxed, in the same magnetic order, the pressure changes by +0.36 and −0.29 GPa, which is a bulk modulus of 16.4 GPa. Each 1% of volume changes a by 0.55%, b by 0.39% and c by 0.05%, and the angles too.", "The r²SCAN+U+rVV10 gap changes by +18 meV when squeezed and by −17 meV when stretched, so dE/d ln V is −0.88 eV and dE/dP is 53.9 meV per GPa.", "The least direct gap changes by +22 meV when squeezed and by −21 meV when stretched, so its dE/d ln V is −1.09 eV and its dE/dP is 66.2 meV per GPa.", "The integral of the spin density's size, which is 0.17 μB per atom, changes by −1.39% when squeezed and by +1.34% when stretched, so d ln m/d ln V is 0.68.", "A slope of under 1 eV in the volume is within the method's error, so even its sign is unsure.", "The remaining notes are on the crystal's structure and ground state.", "The crystal's relaxation moved far from the starting structure."]}, "run_times": {"this_property": ["r²SCAN+U+rVV10 relaxation in a fixed cell, 9 runs (22 atoms, 160 k-points, spin-polarised): from 19 s (1 step) to 44 s (6 steps) on 16 vCPUs (AMD EPYC), summing to 4.5 min.", "r²SCAN+U+rVV10 single point with band energies, 3 runs (22 atoms, 160 k-points, spin-polarised): from 20 s (bands at 59 k-points) to 27 s (bands at 52 k-points) on 16 vCPUs (AMD EPYC), summing to 73 s.", "Together these used 91 vCPU-minutes."]}}